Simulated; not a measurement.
{"formula": "RbAgHCl3", "space_group": "C2/m", "property": "relaxed structure and formation energy", "method": {"name": "r²SCAN+rVV10", "program": "dft"}, "notes": ["A learned potential took the relaxation's first steps, and DFT finished it. No distortion of lower symmetry was looked for, except any that an order of spins or orbitals brings, so the crystal may be unstable against one.", "The hull is built from a list of measured and predicted phases of these elements, in the same method. Most of those were relaxed by a learned potential and then loosely by DFT, which in a few left the potential's cell as it was.", "In our tests the cohesive energies of 22 transition metals missed by 0.4 eV per atom on average, and a compound carries its elements' errors in proportion.", "A label such as Cl1 counts that element's sites, in the structure's order.", "The formation energy is relative to bcc Rb, fcc Ag, H₂ molecules and Cl₂ molecules.", "Our list of phases has no other structure of this formula, so none was compared.", "r²SCAN+rVV10 puts Cu's and Ag's filled d levels too high, so such a compound's gap is typically 1 to 2 eV too narrow, and can close."], "values": {"formation_energy_eV_per_atom": -1.139, "energy_above_hull_meV_per_atom": 89, "cohesive_energy_eV_per_atom": 2.85, "band_gap_eV": 3.39, "gap_is_direct": false, "least_direct_gap_eV": 3.6, "density_g_per_cm3": 3.27, "volume_Å3_per_atom": 25.48, "magnetic_order": "none", "dimensions_of_bonding": 3, "is_polar": false, "nearest_neighbours_Å": {"H–Cl": 1.31, "Ag–Cl": 2.34, "Rb–Cl": 3.25}, "neighbours": {"Rb": "9 Cl at 3.25 to 3.86 Å [1 more Cl at 4.63 Å]", "Ag": "4 Cl (2 at 2.34 and 2 at 3.31 Å, the nearest two 166° apart) and 1 Ag at 3.08 Å [AgCl₄, with angles of 82, 104, 125 and 166°; 2 more Cl at 3.82 Å]", "H": "1 Cl at 1.31 Å, facing 2 Cl at 2.44 Å (Cl–H···Cl 132°)", "Cl1": "1 H at 1.31 Å, 2 Ag at 3.31 Å and 3 Rb (1 at 3.51 and 2 at 3.86 Å)", "Cl2": "1 Ag at 2.34 Å and 3 Rb (1 at 3.25, 1 at 3.35 and 1 at 3.45 Å)"}, "lowest_mixture_of_other_formulas": [{"formula": "RbHCl2", "space_group": "I4/mcm", "share_of_atoms": 0.667, "formation_energy_eV_per_atom": -1.505, "structure_is_from": "OQMD"}, {"formula": "AgCl", "space_group": "Fm-3m", "share_of_atoms": 0.333, "formation_energy_eV_per_atom": -0.673, "structure_is_from": "the Materials Project"}], "energy_above_that_mixture_meV_per_atom": 89}, "structure": {"cell": {"a": 11.515, "b": 7.235, "c": 7.954, "beta": 112.67}, "sites": [["Rb", "4i", 0.1975, 0, 0.673], ["Ag", "4g", 0, 0.2126, 0], ["H", "4i", 0.3993, 0, 0.2289], ["Cl", "4i", 0.2762, 0, 0.1449], ["Cl", "8j", 0.0538, 0.2509, 0.3131]], "relaxed_in": "r²SCAN+rVV10", "before_relaxation": {"source": "a calculated one from the Alexandria database", "space_group": "C2/m", "cell": {"a": 11.942, "b": 7.826, "c": 8.216, "beta": 112.3}, "sites": [["Rb", "4i", 0.1997, 0, 0.6523], ["Ag", "4g", 0, 0.207, 0], ["H", "4i", 0.4019, 0, 0.2162], ["Cl", "4i", 0.2841, 0, 0.1346], ["Cl", "8j", 0.0547, 0.2473, 0.3055]]}}, "notes_on_the_results": {"notes": ["Through its 4 Cl, Ag shares an edge with 1 Ag. That count leaves out Rb.", "No moments survive from a start with parallel spins.", "The band gap is indirect, from the zone-boundary point k = (1, 0, −0.5) to Γ. The least direct gap lies at Γ. Here k is in the reciprocal axes of the conventional cell."], "on_the_method": {"known_error": "On compounds with a large volume per atom in our tests, it missed measured formation enthalpies by 0.06 eV per atom and volumes by 1.7% on average. Its competing phases and elements may have used any of our builds. Put on one zero, their energies agreed within 0.13 meV per atom in nine of ten, but about one magnetic run in fifty ended in another state."}}, "run_times": {"relaxation_and_ground_state": ["The learned potential PET-MAD, first guess at the structure, which DFT may not use (12 atoms): 13 s on 4 vCPUs (Intel Xeon).", "r²SCAN+rVV10 single point (12 atoms, 30 k-points, spin-polarised): 12 s on 4 vCPUs (Intel Xeon).", "r²SCAN+rVV10 single point (12 atoms, 144 k-points): 6 s on 16 vCPUs (Intel Xeon).", "r²SCAN+rVV10 relaxation (12 atoms, 30 k-points, 7 steps): 11 s on 16 vCPUs (Intel Xeon).", "r²SCAN+rVV10 single point with band energies (12 atoms, 30 k-points, bands at 75 k-points): 6 s on 16 vCPUs (AMD EPYC).", "r²SCAN+rVV10 single point with band energies, 2 runs (12 atoms, 30 k-points): 9 s (bands at 15 k-points) and 11 s (bands at 21 k-points) on 4 vCPUs (Intel Xeon).", "Together these used 9.1 vCPU-minutes."]}}